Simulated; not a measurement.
{"material": "amorphous SiO₂/largely crystalline HfO₂ with an oxide layer of 75% P and 25% Ga", "family": "dipole layers between amorphous silica and largely crystalline hafnia", "design": {"dopant": "P", "codopant": "Ga", "share": 25}, "added_cations_1e14_per_cm2": {"Ga": 1.81, "P": 5.44}, "method": "Learned potentials made this structure. NEP89 quenched the two films, and PET-MAD relaxed them, and then, with every mass set to 25 u, melted the middle of the stack at 5000 K, held it at 3200 K for 4.5 ps, cooled it to 1400 K in 9 ps and then to 100 K, and relaxed it. r²SCAN at 500 eV (PAW, Γ point, dipole correction) then relaxed it for up to 12 steps, towards 0.12 eV/Å. Atoms tagged 0 stayed where the potentials put them, and those tagged 2 moved as one body. The undoped stacks' and crystalline oxides' values were calculated beforehand in the DFT code, with the same PAW files. A threshold shift is the vacuum step of a blank, which is the same stack with a layer of HfO₂, less this stack's. In trials with P alone, no chain of bonds joined the silica to the hafnia in 3 of 16 cells. The shift of such a cell is that of two separate faces with the oxide between them, and not of a bonded gate stack.", "check_against_measurements": "This method missed its check: for six elements, differences between mean shifts were 0.32 V off, where 0.25 was allowed and predicting no change gives 0.44. That supports a large change's direction, and not its size. The other quantities are unchecked. No measured shift was compared for Ga. No measured shift was compared for P.", "limits": "There is no silicon channel, gate metal or fixed charge, and the layer was put at the interface by hand. The potentials have no explicit long-range electrostatics. PET-MAD's energies favour large dipoles more than r²SCAN's do, so it probably exaggerates differences between layers. The slab's free faces can set its gap. The melt's height is fixed by an assumed volume for each oxide, which the added thickness mostly repeats.", "note": "This is one small glass. Its step scatters from glass to glass by 0.6 to 1.2 V, depending on the layer, so only the mean of many is a prediction. A state's shares are as the DFT code divides it among the atoms, and another division would give other shares.", "zero_of_the_shifts": "The blank only adds HfO₂ to HfO₂, which should shift nothing, yet its vacuum step lies 0.26 ± 0.05 V from that of the stack with no layer, for an unknown cause. So the zero of these shifts is unsure by about that much, and those from the blank were mostly more negative than the measured ones.", "threshold_shift_of_all_cells_V": {"mean": -0.287, "standard_error": 0.1, "cells": 124, "mean_from_the_stack_with_no_layer": -0.021}, "r2SCAN": {"vacuum_step_hafnia_less_silica_eV": -3.378, "slab_gap_eV": 2.497, "highest_filled_state_shares": {"Si": 0.03, "O": 0.96, "Hf": 0.0, "Ga": 0.01, "P": 0.0}, "lowest_empty_state_shares": {"Si": 0.0, "O": 0.43, "Hf": 0.57, "Ga": 0.0, "P": 0.0}, "threshold_shift_V": 1.404, "largest_force_left_eV_per_angstrom": 0.085, "dopants": {"Ga": {"effective_coordination_number": 3.84, "oxygen_bond_angstrom": 1.825, "share_of_its_oxygens_on_Si": 0.62, "share_of_its_oxygens_on_Hf": 0.0}, "P": {"effective_coordination_number": 3.87, "oxygen_bond_angstrom": 1.537, "share_of_its_oxygens_on_Si": 0.13, "share_of_its_oxygens_on_Hf": 0.65}}, "Si_O_Si_bridges": 43, "oxygens_on_one_Si": 10, "O_O_bonds": 0}, "structure_from_the_learned_potentials": {"cell_angstrom": [10.5, 10.5, 30.0], "elements": "Si Si O O O Si O Si Si O O Si O O Si O O O O O O Si O O Si Si Si Si O O O Si O O O O Si O Si O O O O O Si O O O Si O O Si O Si O O Si O O O Si O Si O O O O O Si O Si O O O O Hf O Hf O Hf O O Hf O Hf Hf O O Hf O O O Hf O Hf O Hf O O O Hf O Hf O Hf Hf O Hf O O O O O O O O O O O O Hf O O O O Hf Hf O O Hf O O O Hf Hf Hf O Hf O O Hf O O O O Ga P O P P O P O O O O O Ga O O O O P P O O O O O O", "tags": "01101100010001111011011010111101100111011111110010010011101000001100010021211111222212222112121221111122111221211121212122121212122221222111221111111111111111111111111111", "positions_angstrom": [[5.265, 9.789, 6.254], [7.472, 5.815, 9.277], [2.194, 6.124, 15.225], [4.364, 3.748, 6.658], [8.473, 5.171, 10.397], [0.574, 6.595, 12.142], [2.082, 4.79, 7.309], [4.171, 7.804, 8.267], [0.012, 1.104, 6.98], [4.401, 3.009, 17.618], [4.382, 6.175, 7.986], [0.307, 8.926, 5.989], [2.952, 1.602, 7.464], [8.544, 1.597, 12.582], [9.045, 8.75, 11.216], [7.003, 3.278, 13.725], [6.336, 5.878, 12.355], [5.263, 8.869, 7.631], [9.783, 2.747, 10.699], [9.256, 10.351, 10.965], [6.665, 4.502, 8.779], [3.286, 8.021, 11.339], [1.796, 2.936, 9.175], [0.81, 10.486, 6.092], [9.743, 1.31, 11.516], [8.231, 9.89, 6.226], [3.738, 2.623, 16.207], [6.308, 7.293, 11.584], [0.048, 6.114, 13.603], [0.779, 1.02, 11.986], [0.596, 0.721, 8.479], [7.041, 2.188, 12.47], [9.311, 3.228, 14.878], [3.448, 6.298, 5.618], [4.139, 8.991, 5.328], [7.544, 8.379, 11.73], [2.268, 0.42, 11.675], [6.706, 2.772, 10.976], [2.056, 1.378, 8.797], [2.16, 6.907, 11.776], [9.329, 8.123, 9.771], [4.419, 1.643, 15.132], [6.464, 6.904, 9.967], [5.895, 1.1, 12.906], [9.867, 4.352, 10.316], [3.223, 0.976, 12.843], [1.498, 8.148, 5.198], [10.365, 4.466, 8.785], [7.755, 2.991, 15.141], [6.758, 9.815, 5.567], [2.825, 8.132, 7.409], [5.805, 3.471, 9.736], [8.307, 6.558, 8.078], [2.994, 7.885, 5.801], [3.653, 8.04, 9.759], [2.704, 0.731, 10.121], [4.494, 1.726, 13.459], [8.932, 0.849, 6.617], [10.238, 8.001, 12.024], [9.318, 9.075, 5.3], [3.603, 5.219, 6.878], [0.397, 2.699, 6.87], [4.455, 2.186, 7.265], [5.073, 0.924, 6.428], [4.642, 4.278, 10.49], [0.342, 5.244, 11.239], [5.297, 2.321, 8.664], [10.45, 8.149, 7.407], [1.056, 3.74, 7.979], [4.811, 7.918, 11.935], [9.045, 8.014, 8.237], [8.076, 9.159, 7.659], [2.285, 5.677, 24.742], [3.364, 0.718, 18.68], [9.281, 5.677, 24.739], [0.181, 6.892, 21.03], [8.437, 9.117, 18.412], [4.24, 3.754, 19.453], [0.785, 7.264, 17.066], [7.517, 9.05, 20.262], [9.274, 2.868, 24.798], [2.28, 0.427, 24.748], [0.532, 1.719, 24.376], [0.536, 0.465, 22.793], [0.439, 0.029, 20.461], [9.288, 9.556, 23.279], [9.286, 0.428, 24.75], [0.531, 3.191, 22.99], [4.033, 6.967, 24.375], [7.658, 0.625, 20.27], [3.868, 5.758, 19.334], [5.782, 8.117, 24.802], [4.223, 10.347, 20.323], [5.778, 0.426, 24.735], [2.258, 7.18, 18.788], [7.541, 0.46, 22.792], [2.284, 4.304, 23.271], [9.459, 4.753, 21.145], [2.3, 10.081, 21.062], [2.316, 1.829, 16.667], [5.26, 7.933, 17.997], [3.902, 8.385, 19.741], [9.278, 4.302, 23.273], [7.519, 5.713, 22.792], [0.659, 3.744, 20.315], [4.363, 6.715, 20.986], [10.5, 1.935, 20.483], [5.776, 4.307, 23.275], [2.285, 2.869, 24.799], [5.763, 9.457, 21.246], [2.283, 8.119, 24.8], [0.91, 0.593, 18.428], [2.239, 6.978, 20.975], [5.899, 9.782, 18.703], [7.537, 8.437, 22.99], [9.39, 9.435, 21.177], [5.778, 5.675, 24.753], [0.549, 8.337, 19.44], [4.021, 0.458, 22.787], [2.25, 5.413, 17.595], [5.784, 9.548, 23.271], [5.776, 2.867, 24.799], [6.221, 7.14, 19.938], [4.034, 8.434, 22.982], [8.722, 7.125, 20.221], [4.028, 1.718, 24.368], [7.314, 0.064, 17.077], [4.03, 3.181, 22.974], [5.553, 4.78, 21.092], [7.532, 6.966, 24.376], [0.536, 8.437, 22.98], [0.537, 5.714, 22.787], [7.526, 3.187, 22.98], [9.452, 7.35, 18.189], [0.536, 6.971, 24.37], [2.285, 9.555, 23.273], [4.037, 5.71, 22.791], [7.478, 5.24, 20.372], [2.081, 2.831, 18.931], [6.164, 4.434, 18.702], [7.528, 1.721, 24.371], [9.288, 8.117, 24.802], [0.468, 5.76, 19.394], [7.397, 1.551, 15.752], [3.691, 5.604, 13.441], [4.922, 4.763, 12.236], [2.824, 4.87, 14.402], [1.681, 3.972, 13.958], [1.321, 5.9, 16.512], [7.71, 8.268, 15.526], [7.106, 1.789, 18.226], [6.98, 1.878, 19.744], [8.173, 5.516, 18.286], [2.419, 4.06, 21.102], [3.462, 7.906, 17.355], [8.471, 9.617, 15.668], [5.41, 1.921, 20.139], [10.407, 4.528, 14.393], [7.293, 7.699, 14.262], [4.4, 3.249, 13.071], [6.023, 6.234, 17.048], [8.505, 7.276, 16.441], [6.878, 5.067, 17.473], [2.124, 1.457, 18.167], [7.205, 4.15, 16.302], [6.389, 8.782, 16.421], [3.566, 4.099, 15.531], [7.649, 3.144, 20.265], [0.161, 4.99, 16.226], [2.473, 9.338, 11.785]]}, "structure_after_r2SCAN": {"cell_angstrom": [10.5, 10.5, 30.0], "elements": "Si Si O O O Si O Si Si O O Si O O Si O O O O O O Si O O Si Si Si Si O O O Si O O O O Si O Si O O O O O Si O O O Si O O Si O Si O O Si O O O Si O Si O O O O O Si O Si O O O O Hf O Hf O Hf O O Hf O Hf Hf O O Hf O O O Hf O Hf O Hf O O O Hf O Hf O Hf Hf O Hf O O O O O O O O O O O O Hf O O O O Hf Hf O O Hf O O O Hf Hf Hf O Hf O O Hf O O O O Ga P O P P O P O O O O O Ga O O O O P P O O O O O O", "tags": "01101100010001111011011010111101100111011111110010010011101000001100010021211111222212222112121221111122111221211121212122121212122221222111221111111111111111111111111111", "positions_angstrom": [[5.265, 9.789, 6.254], [7.506, 5.796, 9.271], [2.693, 6.287, 15.275], [4.364, 3.748, 6.658], [8.511, 5.165, 10.396], [0.719, 6.639, 12.139], [2.082, 4.79, 7.309], [4.171, 7.804, 8.267], [0.012, 1.104, 6.98], [5.178, 3.253, 17.522], [4.382, 6.175, 7.986], [0.307, 8.926, 5.989], [2.952, 1.602, 7.464], [8.721, 1.646, 12.631], [9.145, 8.784, 11.22], [7.353, 3.445, 13.737], [6.533, 6.008, 12.402], [5.263, 8.869, 7.631], [9.889, 2.776, 10.731], [9.419, 10.382, 11.017], [6.665, 4.502, 8.779], [3.395, 8.097, 11.337], [1.799, 2.936, 9.178], [0.81, 10.486, 6.092], [9.902, 1.346, 11.548], [8.231, 9.89, 6.226], [4.312, 2.896, 16.191], [6.42, 7.372, 11.544], [0.462, 6.209, 13.682], [0.936, 1.082, 12.04], [0.596, 0.721, 8.479], [7.252, 2.309, 12.492], [9.761, 3.343, 14.861], [3.448, 6.298, 5.618], [4.139, 8.991, 5.328], [7.62, 8.467, 11.708], [2.423, 0.501, 11.689], [6.827, 2.832, 10.992], [2.056, 1.378, 8.797], [2.27, 6.972, 11.711], [9.357, 8.155, 9.768], [4.686, 1.779, 15.116], [6.512, 6.9, 9.963], [6.12, 1.228, 12.959], [9.925, 4.38, 10.334], [3.433, 1.158, 12.771], [1.498, 8.148, 5.198], [10.365, 4.466, 8.785], [8.191, 3.216, 15.105], [6.758, 9.815, 5.567], [2.825, 8.132, 7.409], [5.855, 3.45, 9.73], [8.307, 6.558, 8.078], [2.994, 7.885, 5.801], [3.706, 8.122, 9.757], [2.753, 0.743, 10.108], [4.705, 1.857, 13.44], [8.932, 0.849, 6.617], [10.314, 7.988, 12.017], [9.318, 9.075, 5.3], [3.603, 5.219, 6.878], [0.397, 2.699, 6.87], [4.455, 2.186, 7.265], [5.073, 0.924, 6.428], [4.712, 4.267, 10.511], [0.379, 5.273, 11.294], [5.297, 2.321, 8.664], [10.45, 8.149, 7.407], [1.056, 3.74, 7.979], [4.925, 7.976, 11.909], [9.045, 8.014, 8.237], [8.076, 9.159, 7.659], [3.159, 6.066, 24.894], [4.203, 0.925, 18.632], [10.154, 6.066, 24.89], [1.07, 7.211, 21.133], [9.18, 9.39, 18.594], [5.116, 3.953, 19.35], [1.529, 7.437, 17.201], [8.384, 9.339, 20.439], [10.148, 3.256, 24.95], [3.153, 0.815, 24.9], [1.405, 2.107, 24.528], [1.409, 0.854, 22.944], [1.301, 0.37, 20.631], [10.161, 9.945, 23.43], [10.159, 0.817, 24.901], [1.405, 3.58, 23.141], [4.906, 7.355, 24.526], [8.453, 0.926, 20.428], [4.658, 5.949, 19.408], [6.656, 8.505, 24.953], [5.088, 10.555, 20.297], [6.652, 0.815, 24.886], [3.084, 7.365, 18.818], [8.414, 0.848, 22.943], [3.157, 4.693, 23.422], [10.3, 5.08, 21.317], [3.185, 10.425, 21.161], [2.906, 2.254, 16.874], [6.099, 8.245, 18.029], [4.757, 8.623, 19.783], [10.152, 4.691, 23.424], [8.392, 6.102, 22.944], [1.497, 4.057, 20.525], [5.191, 6.936, 21.04], [11.314, 2.249, 20.655], [6.649, 4.695, 23.426], [3.159, 3.258, 24.95], [6.599, 9.782, 21.361], [3.156, 8.508, 24.952], [1.725, 0.904, 18.641], [3.107, 7.296, 21.055], [6.62, 10.147, 18.734], [8.411, 8.826, 23.141], [10.254, 9.747, 21.327], [6.652, 6.063, 24.904], [1.38, 8.59, 19.518], [4.894, 0.846, 22.938], [2.941, 5.555, 17.645], [6.657, 9.937, 23.423], [6.649, 3.256, 24.95], [7.062, 7.453, 19.994], [4.907, 8.822, 23.133], [9.565, 7.416, 20.36], [4.901, 2.106, 24.52], [7.994, 0.455, 17.162], [4.903, 3.57, 23.125], [6.46, 5.161, 21.236], [8.406, 7.355, 24.528], [1.409, 8.826, 23.131], [1.411, 6.103, 22.939], [8.399, 3.576, 23.131], [10.23, 7.68, 18.306], [1.409, 7.359, 24.522], [3.158, 9.944, 23.424], [4.911, 6.099, 22.942], [8.336, 5.567, 20.475], [3.066, 3.033, 19.231], [6.987, 4.685, 18.742], [8.402, 2.109, 24.522], [10.161, 8.506, 24.953], [1.336, 6.001, 19.568], [7.697, 1.858, 15.828], [3.954, 5.773, 13.337], [5.154, 4.865, 12.163], [3.279, 5.027, 14.422], [2.138, 4.054, 14.18], [1.94, 6.04, 16.616], [8.615, 8.724, 15.619], [8.168, 2.118, 18.352], [7.888, 2.204, 19.851], [8.987, 5.804, 18.344], [3.193, 4.463, 21.334], [4.297, 8.082, 17.412], [9.32, 10.094, 15.922], [6.29, 2.272, 20.108], [10.887, 4.665, 14.528], [8.363, 8.3, 14.261], [4.702, 3.405, 13.14], [6.865, 6.55, 17.144], [9.351, 7.69, 16.528], [7.693, 5.351, 17.523], [2.947, 1.737, 18.328], [7.918, 4.452, 16.327], [7.222, 9.102, 16.458], [4.183, 4.374, 15.522], [8.513, 3.476, 20.404], [0.736, 5.167, 16.386], [2.655, 9.426, 11.884]]}, "run_times": ["melt and quench of 2 cells with the learned potential PET-MAD, 64 runs (170 atoms): 2,056 to 5,456 s each on 4 vCPUs (AMD EPYC, Intel Xeon).", "r²SCAN relaxation, 127 runs (170 atoms): 117 to 1,226 s each on 16 vCPUs (AMD EPYC, Intel Xeon).", "HSE06 single point, 4 runs (170 atoms): 515 to 1,251 s each on 16 vCPUs (AMD EPYC, Intel Xeon)."]}